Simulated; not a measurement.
{"formula": "Sr4YZn5", "space_group": "P4/mmm", "property": "electric field gradients and quadrupole couplings", "method": {"name": "r²SCAN", "program": "dft", "known_error": "In our tests on 74 crystals, 83 quadrupole couplings of various elements lay typically 10% from the measured ones, and within 25% four times in five, though small ones can be far off."}, "notes": ["The gradients are for atoms at rest. Vzz is the tensor's principal value of largest size. A coupling is the size of eQVzz/h, for the isotope's tabulated quadrupole moment Q (Stone, IAEA, INDC(NDS)-0833, 2021). A site's number counts its element's sites in the structure's order."], "caution": "Some of these results are doubtful; see the notes after them.", "values": {"sites": {"Sr1": {"Vzz_1e21_V_per_m2": -1.16, "asymmetry": 0.0, "isotope": "87Sr", "quadrupole_coupling_size_MHz": 8.53, "highest_NQR_line_MHz": 1.42}, "Sr2": {"Vzz_1e21_V_per_m2": -1.13, "asymmetry": 0.0, "isotope": "87Sr", "quadrupole_coupling_size_MHz": 8.35, "highest_NQR_line_MHz": 1.39}, "Y": {"Vzz_1e21_V_per_m2": 6.44, "asymmetry": 0.0}, "Zn1": {"Vzz_1e21_V_per_m2": -0.34, "asymmetry": 0.0, "Vzz_axis": "along c", "isotope": "67Zn", "quadrupole_coupling_size_MHz": 1.0, "highest_NQR_line_MHz": 0.3}, "Zn2": {"Vzz_1e21_V_per_m2": -0.17, "asymmetry": 0.0, "Vzz_axis": "along c (towards a neighbouring Zn)", "isotope": "67Zn", "quadrupole_coupling_size_MHz": 0.502, "highest_NQR_line_MHz": 0.151}, "Zn3": {"Vzz_1e21_V_per_m2": 0.18, "asymmetry": 0.0, "Vzz_axis": "along c", "isotope": "67Zn", "quadrupole_coupling_size_MHz": 0.538, "highest_NQR_line_MHz": 0.161}}}, "structure": {"cell": {"a": 3.801, "c": 19.165}, "sites": [["Sr", "2g", 0, 0, 0.19], ["Sr", "2g", 0, 0, 0.3967], ["Y", "1a", 0, 0, 0], ["Zn", "1d", 0.5, 0.5, 0.5], ["Zn", "2h", 0.5, 0.5, 0.0787], ["Zn", "2h", 0.5, 0.5, 0.2946]], "relaxed_in": "r²SCAN", "starting_structure": "a calculated one from the Alexandria database"}, "ground_state": {"method": "r²SCAN", "program": "dft", "energy_above_hull_meV_per_atom": 66, "magnetic_order": "none"}, "notes_on_the_results": {"notes": ["At Zn1, a coarser mesh of k-points changes the gradient by 6%.", "At Zn3, a coarser mesh of k-points changes the gradient by 7%.", "At Sr1, Sr2 and Y, a coarser mesh of k-points may change the gradient by up to a quarter, or by 0.04 × 10²¹ V/m² where it is small."]}, "run_times": {"this_property": ["r²SCAN single point with electric field gradients, 2 runs (10 atoms): 8 s (676 k-points) and 18 s (1,350 k-points) on 16 vCPUs (AMD EPYC)."]}}